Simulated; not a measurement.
{"formula": "LiTaF6", "space_group": "R-3", "property": "lattice thermal conductivity", "of": {"temperature_K": 300}, "method": {"name": "the phonons' Boltzmann equation with three-phonon, four-phonon and isotope scattering, and wave-like tunnelling between branches, on forces from r²SCAN", "program": "The DFT code, phono3py 4.13 and FourPhonon 1.3, with our own scripts for the force constants", "known_error": "In our tests near 300 K, some in PBEsol, crystals that were too anharmonic for this method or had imaginary modes came out at 0.3 to 4 times the measured value."}, "notes": ["The crystal is taken as perfectly ordered, and any mixing of its elements on one kind of site, as in a solid solution, would usually lower the conductivity, and greatly if their masses differ widely.", "Wavevectors q are in the reciprocal axes of the conventional cell.", "The values leave out spin–orbit coupling.", "The remaining notes are on the crystal's structure and ground state.", "The gap of a halide in r²SCAN is typically 25 to 35% too narrow, by our tests.", "With spin–orbit coupling a gap in r²SCAN is usually too narrow, so it needn't be nearer the real one than the gap without."], "caution": "Some of these results are doubtful; see the notes after them.", "values": {"conductivity_W_per_m_K": null}, "structure": {"cell": {"a": 5.205, "c": 13.618}, "sites": [["Li", "3a", 0, 0, 0], ["Ta", "3b", 0, 0, 0.5], ["F", "18f", 0.0088, 0.4023, 0.2475]], "relaxed_in": "r²SCAN", "starting_structure": "a calculated one from the Materials Project"}, "ground_state": {"method": "r²SCAN", "program": "dft", "energy_above_hull_meV_per_atom": 0, "magnetic_order": "none"}, "notes_on_the_results": {"notes": ["The conductivity isn't settled, since at 300 K the calculated widths of its phonons are on average 8.4% of their frequencies, and we trust this perturbation theory only up to 8%. Without four-phonon scattering, whose calculated rates are unsure once they are so high, the mean width would be 5.5%. The fitted force constants give no imaginary phonon.", "The solution itself came to 1.49 W/(m K), as a mean over directions. That and the figures below may be far off, and count as no values. In our tests, crystals that were too anharmonic mostly came out at 0.4 to 0.9 times their measured conductivities, but CuI at 4 times. The force constants were fitted to the forces in 170 randomly displaced supercells, with Born charges found by perturbation theory with r²SCAN.", "By direction, the solution came to 1.41 W/(m K) in the plane of a and b, and 1.64 along c.", "The heat capacity is 2.54 MJ/(m³ K). In displacements as large as classical thermal motion's, the cubic forces are 19% of the harmonic ones. The strongest bonds set that figure, which says little of a loosely held atom. Over all the modes, most of which carry little heat, the phonons' widths are on average 8.4% of their frequencies, and would be 5.5% without four-phonon scattering. Four-phonon collisions make 21% of the scattering of those that carry the heat.", "Half of the heat is carried by phonons below 43 cm⁻¹, and nine tenths below 208, in a spectrum that reaches 700 and whose widest gap runs from 405 to 558. Half is carried by free paths of over 7.0 nm, in modes that hold 1.7% of the heat capacity. Half is carried by phonons that are faster than 1.8 km/s, and half by those that live longer than 3.7 ps. These medians follow whichever modes still carry the heat, so more scattering can raise them.", "By frequency, in steps of 50 cm⁻¹ from zero, the shares of the heat are 59, 26, 3, 2, 4 and 2%, with 4% above 300. By branch, counted from the lowest at each wavevector, the first 6 carry 28, 29, 26, 1, 2 and 1%, and the other 18 together 13%.", "These are the 8 modes with the largest shares of the heat on this mesh of 1,089 wavevectors, each with its number of equivalent wavevectors, its frequency, speed and lifetime, and their joint share: branch 2 at q = (1/11, 0, 0), ×6, 14 cm⁻¹, 2.5 km/s, 29 ps, 5.3%; branch 3 at q = (0, 0, 1/3), ×2, 28 cm⁻¹, 3.4 km/s, 21 ps, 3.2%; branch 3 at q = (1/11, 0, 0), ×6, 18 cm⁻¹, 3.1 km/s, 12 ps, 3.0%; branch 1 at q = (1/11, 0, 0), ×6, 14 cm⁻¹, 2.2 km/s, 18 ps, 2.5%; branch 3 at q = (1/11, 0, 1/3), ×6, 34 cm⁻¹, 3.0 km/s, 7.8 ps, 2.1%; branch 2 at q = (0, 1/11, 1/3), ×6, 20 cm⁻¹, 2.1 km/s, 15 ps, 2.1%; branch 1 at q = (1/11, 0, 1/3), ×6, 17 cm⁻¹, 1.7 km/s, 21 ps, 1.8%; branch 1 at q = (0, 1/11, 1/3), ×6, 18 cm⁻¹, 1.8 km/s, 15 ps, 1.4%. The modes nearest Γ also stand for the longer waves that the mesh misses, so their shares, and those of the lowest frequencies, depend on the mesh. The four-phonon rates are sampled at random, so the lifetime and share of a mode that is scattered mostly that way can be far off.", "It would be 29% higher without four-phonon scattering, the same with one isotope of each element, and 1% lower by relaxation times, which treat every collision as resisting the flow. Tunnelling between modes gives 19% of it, or 0.28 W/(m K), which is left out of the shares of the heat above. Our own correction for the longest sound waves, which phono3py's mesh samples poorly, gives 9% of the conductivity. In grains of 100 nm, whose walls scatter every phonon, it is 1.32 W/(m K), or 89% as much. That includes 0.28 W/(m K) of tunnelling, which was calculated again with the walls' scattering added to the modes' widths. Of the heat in those grains, tunnelling aside, half is carried below 47 cm⁻¹ and nine tenths below 223, and the lowest three branches carry 80%. With tunnelling, the conductivity within such a grain is 1.28 W/(m K) along a, 1.28 along b and 1.42 along c. Tunnelling isn't calculated again for the mean values without four-phonon scattering and with one isotope of each element, but is held at 0.28 W/(m K).", "By the fitted force constants, the lowest optical mode at Γ is 82 cm⁻¹, with 100% of its kinetic energy on F; and the lowest mode of the waves that double the cell, at q = (0, 1/2, 1), is 50 cm⁻¹, with 65% of its kinetic energy on Ta and 33% on F. A mode can be low because its atoms are heavy, so these shares needn't show which atom is held most loosely.", "At 300 K its phonons are strongly damped. Heat then also shifts their frequencies, which is left out, and can change the value by a third or more.", "A separate calculation of its harmonic spectrum, by frozen waves, found no imaginary mode at its own wavevectors."]}, "run_times": {"this_property": ["Drawing of randomly displaced supercells: 1 s on 4 vCPUs (Intel Xeon).", "r²SCAN single point, 174 runs: from 6 s (24 atoms, 9 k-points) to 17 s (40 atoms, 9 k-points) on 4 vCPUs (AMD EPYC), summing to 32 min.", "r²SCAN DFPT permittivity and Born charges with their ground state (8 atoms, 98 k-points, further k-points of its own for the field's response): 7 s on 16 vCPUs (AMD EPYC).", "phono3py and FourPhonon, phonon Boltzmann transport with three-phonon scattering and randomly sampled four-phonon processes, after a fit of force constants to given forces (8 atoms, 1,089 three-phonon q-points): 4.1 min on 16 vCPUs (AMD EPYC).", "Together these used 3.3 vCPU-hours."]}}